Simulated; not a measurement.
{"formula": "Sc3Fe7Cu2", "space_group": "R-3m", "property": "magnetic moments under pressure", "method": {"name": "r²SCAN, from cells of slightly less and more volume with the shape and atoms relaxed, at 0 K", "program": "dft", "known_error": "In our tests of r²SCAN on three strongly magnetic metals, the net moment's fall with pressure was within 12% of the measured one in two of them, but three times too small in YFe₂, and in 29 crystals whose d ln m/d ln V was 1 or more, another meta-GGA found no magnetic order in half, and typically differed by a factor of two in the rest."}, "notes": ["The remaining notes are on the crystal's structure and ground state.", "r²SCAN puts the magnetic metals Cr, Fe and Co too low in energy beside many of their compounds, so one that has been made can seem unstable, most of all where that element is among its competing phases.", "r²SCAN can give a metal moments that are too large, or that the real one lacks, and can choose the wrong order."], "structure": {"cell": {"a": 4.93, "c": 24.416}, "sites": [["Sc", "3a", 0, 0, 0], ["Sc", "6c", 0, 0, 0.1424], ["Fe", "3b", 0, 0, 0.5], ["Fe", "18h", 0.1662, 0.8338, 0.2488], ["Cu", "6c", 0, 0, 0.333]], "relaxed_in": "r²SCAN", "starting_structure": "a calculated one from the Alexandria database"}, "values": {"log_moment_slope_with_log_volume": 0.85, "hydrostatic_bulk_modulus_GPa": 118}, "ground_state": {"method": "r²SCAN", "program": "dft", "energy_above_hull_meV_per_atom": 78, "magnetic_order": "ferrimagnetic"}, "notes_on_the_results": {"notes": ["With 2% less and more volume (steps of 0.02 in ln V), and the shape and atoms relaxed, in the same magnetic order, the pressure changes by +2.45 and −2.27 GPa, which is a bulk modulus of 118 GPa. Each 1% of volume changes a by 0.34% and c by 0.32%.", "The integral of the spin density's size, which is 1.90 μB per atom, changes by −1.73% when squeezed and by +1.67% when stretched, so d ln m/d ln V is 0.85. The net moment changes by −0.237 and +0.209 μB per formula unit."]}, "run_times": {"this_property": ["r²SCAN relaxation in a fixed cell, 5 runs (12 atoms, 500 k-points, spin-polarised): from 24 s (2 steps) to 41 s (3 steps) on 16 vCPUs (Intel Xeon), summing to 2.6 min."]}}